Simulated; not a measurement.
{"formula": "LaPd8Ga4", "space_group": "I4/mmm", "property": "electric field gradients and quadrupole couplings", "method": {"name": "r²SCAN", "program": "our DFT code", "known_error": "In our tests on 74 crystals, 83 quadrupole couplings of various elements lay typically 10% from the measured ones, and within 25% four times in five, though small ones can be far off."}, "notes": ["The gradients are for atoms at rest. Vzz is the tensor's principal value of largest size. A coupling is the size of eQVzz/h, for the isotope's tabulated quadrupole moment Q (Stone, IAEA, INDC(NDS)-0833, 2021). A site's number counts its element's sites in the structure's order."], "caution": "Some of these results are doubtful; see the notes after them.", "structure": {"cell": {"a": 8.829, "c": 5.38}, "sites": [["La", "2a", 0, 0, 0], ["Pd", "8i", 0.3386, 0, 0], ["Pd", "8j", 0.2742, 0.5, 0], ["Ga", "8f", 0.25, 0.25, 0.25]], "relaxed_in": "r²SCAN", "starting_structure": "a calculated one from the Alexandria database"}, "values": {"sites": {"La": {"Vzz_1e21_V_per_m2": -2.74, "asymmetry": 0.0, "isotope": "139La", "quadrupole_coupling_size_MHz": 13.7, "highest_NQR_line_MHz": 2.93}, "Pd1": {"Vzz_1e21_V_per_m2": 5.49, "asymmetry": 0.23, "isotope": "105Pd", "quadrupole_coupling_size_MHz": 87.6, "highest_NQR_line_MHz": 26.0}, "Pd2": {"Vzz_1e21_V_per_m2": -1.7, "asymmetry": 0.01, "isotope": "105Pd", "quadrupole_coupling_size_MHz": 27.1, "highest_NQR_line_MHz": 8.14}, "Ga": {"Vzz_1e21_V_per_m2": 6.05, "asymmetry": 0.18, "Vzz_axis": "at 88° to its shortest bond (to Pd)", "isotope": "69Ga", "quadrupole_coupling_size_MHz": 25.0, "highest_NQR_line_MHz": 12.6}}}, "ground_state": {"method": "r²SCAN", "program": "our DFT code", "energy_above_hull_meV_per_atom": 58, "magnetic_order": "none"}, "notes_on_the_results": {"notes": ["By Löwdin's projections, Ga's p orbital along the axis of Vzz holds 0.67 electrons, and the two across it 0.81 each on average. These counts move charge from anions to cations, so they compare only between sites with like neighbours, and to about 0.03 electron. In our tests an imbalance of under 0.2 electron followed the gradient poorly.", "The gradient at Pd1 and Pd2 is what is left of large parts that cancel. In our repeats of gradients over 0.3 × 10²¹ V/m² that passed our other checks, our DFT code's and VASP's sizes differed by over a quarter at 3 of 36 sites of Pd and 12 of 55 of Pt.", "At La, Pd1 and Pd2, a coarser mesh of k-points may change the gradient by up to a quarter, or by 0.04 × 10²¹ V/m² where it is small."]}, "run_times": {"this_property": ["Our DFT code, r²SCAN single point with electric field gradients (13 atoms, 864 k-points): 17 s on 16 vCPUs (Intel Xeon).", "Our DFT code, r²SCAN single point with electric field gradients (13 atoms, 500 k-points): 52 s on 4 vCPUs (Intel Xeon).", "Our DFT code, r²SCAN single point (13 atoms, 500 k-points): 81 s on 4 vCPUs (Intel Xeon).", "Together these used 13 vCPU-minutes."]}}